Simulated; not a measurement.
{"formula": "CuAu6Al2", "space_group": "Fmmm", "property": "electric field gradients and quadrupole couplings", "method": {"name": "r²SCAN", "program": "dft", "known_error": "These runs use's own PAW data, which differ from the ground state's."}, "notes": ["The gradients are for atoms at rest. Vzz is the tensor's principal value of largest size. A coupling is the size of eQVzz/h, for the isotope's tabulated quadrupole moment Q (Stone, IAEA, INDC(NDS)-0833, 2021). A site's number counts its element's sites in the structure's order.", "Spin–orbit coupling is left out, which can move the gradients at and beside Au. In our tests it moved some heavy elements' by next to nothing, and Bi's in Bi₂Se₃ by over half."], "caution": "Some of these results are doubtful; see the notes after them.", "values": {"sites": {"Cu": {"Vzz_1e21_V_per_m2": 0.81, "asymmetry": 0.69, "isotope": "63Cu", "quadrupole_coupling_size_MHz": 4.31, "highest_NQR_line_MHz": 2.32}, "Au1": {"Vzz_1e21_V_per_m2": -6.68, "asymmetry": 0.18, "Vzz_axis": "along a", "isotope": "197Au", "quadrupole_coupling_size_MHz": 88.3, "highest_NQR_line_MHz": 44.4}, "Au2": {"Vzz_1e21_V_per_m2": 6.79, "asymmetry": 0.91, "Vzz_axis": "at 56° to its shortest bond (to Al)", "isotope": "197Au", "quadrupole_coupling_size_MHz": 89.9, "highest_NQR_line_MHz": 50.8}, "Al": {"Vzz_1e21_V_per_m2": 0.43, "asymmetry": 0.96, "isotope": "27Al", "quadrupole_coupling_size_MHz": 1.53, "highest_NQR_line_MHz": 0.408}}}, "structure": {"cell": {"a": 4.23, "b": 10.789, "c": 12.732}, "sites": [["Cu", "4a", 0, 0, 0], ["Au", "8h", 0, 0.3416, 0], ["Au", "16m", 0, 0.1488, 0.17], ["Al", "8i", 0, 0, 0.3433]], "relaxed_in": "r²SCAN", "starting_structure": "a calculated one from the Alexandria database"}, "ground_state": {"method": "r²SCAN", "program": "dft", "energy_above_hull_meV_per_atom": 1, "magnetic_order": "none"}, "notes_on_the_results": {"notes": ["At Au1, a coarser mesh of k-points changes the gradient by 6%.", "By Löwdin's projections in the DFT code, Au1's d orbitals hold 9.71 electrons, and dxy + dx²−y² − (dxz + dyz)/2 − dz² is −0.04, with z along the axis of Vzz; Au2's d orbitals hold 9.69 electrons, and dxy + dx²−y² − (dxz + dyz)/2 − dz² is +0.01, with z along the axis of Vzz. These counts move charge from anions to cations, so they compare only between sites with like neighbours, and to about 0.03 electron. A positive imbalance makes Vzz more positive, but uneven p orbitals, which aren't counted, often outweigh it.", "The gradient at Au1 and Au2 is less sure than the known error says. Those of linear gold(I) were 11 to 38% too small, and those of square-planar gold(III) up to 1.9 mm/s off, most of all where the measured one is near zero.", "At Cu and Al, a coarser mesh of k-points may change the gradient by up to a quarter, or by 0.04 × 10²¹ V/m² where it is small.", "Where the asymmetry is near 1, Vzz's sign and axis say little."]}, "run_times": {"this_property": ["r²SCAN single point with electric field gradients (9 atoms, 3,000 k-points): 88 s on 4 vCPUs (Intel Xeon).", "r²SCAN single point with electric field gradients on a coarser k-mesh as a check (9 atoms, 1,296 k-points): 75 s on 4 vCPUs (Intel Xeon).", "r²SCAN single point (9 atoms, 648 k-points): 37 s on 4 vCPUs (AMD EPYC).", "Together these used 13 vCPU-minutes."]}}